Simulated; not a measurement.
{"formula": "CoIr4", "space_group": "I4/m", "property": "relaxed structure and formation energy", "method": {"name": "r²SCAN", "program": "dft", "known_error": "On magnetic metals in our tests, it missed measured formation enthalpies by 0.08 eV per atom and volumes by 2% on average. Its competing phases and elements may have used one too. Put on one zero, their energies agreed within 0.13 meV per atom in nine of ten, but about one magnetic run in fifty ended in another state."}, "notes": ["A learned potential took the relaxation's first steps, and DFT finished it. No distortion of lower symmetry was looked for, except any that an order of spins or orbitals brings, so the crystal may be unstable against one.", "The values with spin–orbit coupling rest on a further run, with no atom moved and the spins started along c. All the others leave it out.", "The hull is built from a list of measured and predicted phases of these elements, in the same method. Most of those were relaxed by a learned potential and then loosely by DFT, which in a few left the potential's cell as it was.", "In our tests the cohesive energies of 22 transition metals missed by 0.4 eV per atom on average, and a compound carries its elements' errors in proportion.", "The states at the Fermi level are averaged over about 0.1 eV.", "The formation energy is relative to ferromagnetic fcc Co (lower in r²SCAN than its usual form) and fcc Ir.", "Our list of phases has no other structure of this formula, so none was compared.", "r²SCAN puts the magnetic metals Cr, Fe and Co too low in energy beside many of their compounds, so one that has been made can seem unstable, most of all where that element is among its competing phases. In our tests, the formation energies of CoSb, Co₂P, Zr₂Co, HfCo₂, FeGe, FeSi and Cr₃Si lay about 0.1 to 0.2 eV per atom above measured ones, but those of Pt's alloys with Cr or Fe (CrPt₃, FePt, FePt₃ and Fe₃Pt) lay about as far below.", "r²SCAN can give a metal moments that are too large, or that the real one lacks, and can choose the wrong order."], "caution": "Some of these results are doubtful; see the notes after them.", "values": {"formation_energy_eV_per_atom": 0.006, "energy_above_hull_meV_per_atom": 6, "cohesive_energy_eV_per_atom": 6.64, "band_gap_eV": 0.0, "states_at_fermi_level_per_eV_per_atom": 0.77, "unenhanced_sommerfeld_coefficient_mJ_per_K2_per_mol_of_atoms": 1.82, "density_g_per_cm3": 20.15, "volume_Å3_per_atom": 13.65, "magnetic_order": "antiferromagnetic", "kind_of_order_is_decided_in_this_method": false, "net_moment_μB_per_formula_unit": 0.0, "formation_energy_with_spin_orbit_eV_per_atom": 0.0, "band_gap_with_spin_orbit_eV": 0.0, "states_at_fermi_level_with_spin_orbit_per_eV_per_atom": 0.81, "dimensions_of_bonding": 3, "is_polar": false, "nearest_neighbours_Å": {"Ir–Ir": 2.66, "Co–Ir": 2.67}, "neighbours": {"Co": "12 Ir (4 at 2.67 and 8 at 2.68 Å) [cuboctahedron]", "Ir": "9 Ir at 2.66 to 2.71 Å and 3 Co (1 at 2.67 and 2 at 2.68 Å) [cuboctahedron]"}, "shortest_distances_of_other_pairs_Å": {"Co–Co": 3.8}, "lowest_mixture_of_other_formulas": [{"formula": "Ir", "share_of_atoms": 0.8}, {"formula": "Co", "share_of_atoms": 0.2}], "energy_above_that_mixture_meV_per_atom": 6}, "structure": {"cell": {"a": 5.992, "c": 3.801}, "sites": [["Co", "2a", 0, 0, 0], ["Ir", "8h", 0.2015, 0.397, 0]], "relaxed_in": "r²SCAN", "before_relaxation": {"source": "a calculated one from the Alexandria database", "space_group": "I4/m", "cell": {"a": 6.028, "c": 3.823}, "sites": [["Co", "2a", 0, 0, 0], ["Ir", "8h", 0.2018, 0.3976, 0]]}}, "notes_on_the_results": {"notes": ["The relaxed crystal is itself among the listed phases, one from Alexandria.", "The magnetic order is undecided, since the lowest states are too close to rank with confidence."]}, "run_times": {"relaxation_and_ground_state": ["The learned potential PET-OMat, first guess at the structure, which DFT may not use (5 atoms): 8 s on 4 vCPUs (Intel Xeon).", "r²SCAN single point, 11 runs: from 4 s (5 atoms, 160 k-points, spin-polarised) to 63 s (20 atoms, 160 k-points, spin-polarised, light settings) on 4 vCPUs, summing to 3.5 min.", "r²SCAN single point, 4 runs (spin-polarised): from 6 s (20 atoms, 5×5×5 k-mesh, light settings) to 62 s (20 atoms, 540 k-points) on 16 vCPUs, summing to 1.8 min.", "r²SCAN single point, 2 runs (spin-polarised, light settings): 3 s (20 atoms, 180 k-points) and 3 s (10 atoms, 324 k-points) on one H100 GPU.", "r²SCAN relaxation, 2 runs (spin-polarised): 16 s (5 atoms, 640 k-points, 6 steps) and 26 s (10 atoms, 320 k-points, 5 steps) on 4 vCPUs (AMD EPYC).", "r²SCAN relaxation (20 atoms, 160 k-points, spin-polarised, 4 steps): 23 s on 16 vCPUs (AMD EPYC).", "r²SCAN single point with band energies (20 atoms, 540 k-points, bands at 214 k-points, spin-polarised): 5.6 min on 16 vCPUs (Intel Xeon).", "r²SCAN single point with density of states (20 atoms, 96 k-points, 768-point k-mesh for the density of states, spin-polarised): 4 s on one H100 GPU.", "r²SCAN+SOC single point with density of states (20 atoms, 96 k-points, 768-point k-mesh for the density of states): 63 s on one H100 GPU.", "Together these used 2.4 vCPU-hours and 73 s of an H100."]}}